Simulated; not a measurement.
{"formula": "KPbFe2Cl8", "space_group": "P1", "property": "altermagnetism and spin splitting", "method": {"name": "r²SCAN+U+rVV10 (U = 2.5 eV on Fe)", "program": "dft", "known_error": "Its classing of a given order agreed with a second analysis for all 137 antiferromagnets in our tests, so it is as sure as the calculated order and structure."}, "notes": ["These values belong to the calculated collinear order, which may well not be the real one, and another order would have others.", "The values leave out spin–orbit coupling.", "The remaining notes are on the crystal's structure and ground state.", "In our tests on five chlorides and bromides, the gap in r²SCAN with a U was up to 1.5 eV too narrow.", "r²SCAN+U+rVV10 can choose the wrong magnetic order, or give one to a crystal that really has none.", "With a U, an order of the d orbitals can distort a crystal far more than it really does."], "structure": {"cell": {"a": 5.226, "b": 6.69, "c": 10.251, "alpha": 88.97, "beta": 89.56, "gamma": 68.65}, "sites": [["K", "1a", 0, 0, 0], ["Pb", "1a", 0.0124, 0.9814, 0.5318], ["Fe", "1a", 0.2061, 0.4105, 0.2663], ["Fe", "1a", 0.6841, 0.6266, 0.755], ["Cl", "1a", 0.1149, 0.763, 0.2666], ["Cl", "1a", 0.153, 0.6783, 0.7374], ["Cl", "1a", 0.3544, 0.2822, 0.4666], ["Cl", "1a", 0.3655, 0.2741, 0.0748], ["Cl", "1a", 0.6185, 0.7576, 0.5378], ["Cl", "1a", 0.6273, 0.7315, 0.9649], ["Cl", "1a", 0.819, 0.3471, 0.2731], ["Cl", "1a", 0.8381, 0.2488, 0.7435]], "relaxed_in": "r²SCAN+U+rVV10 (U = 2.5 eV on Fe)", "starting_structure": "a calculated one from the Alexandria database"}, "values": {"is_altermagnet": false, "largest_spin_moment_within_a_sphere_μB": 3.9}, "ground_state": {"method": "r²SCAN+U+rVV10", "program": "dft", "energy_above_hull_meV_per_atom": 69, "magnetic_order": "antiferromagnetic"}, "notes_on_the_results": {"notes": ["In the calculated order, spins are opposed in all of the Fe1–Fe1 pairs at 5.23 Å and in all of the Fe2–Fe2 pairs at 5.23 Å. An element's sites are numbered as they come in the structure. The real crystal's pattern can be another.", "It isn't an altermagnet, since a translation takes one spin's atoms to the other's, which makes the two spins' bands the same at every k-point. None of the orders that were searched is one.", "The remaining notes are on the crystal's structure and ground state.", "The crystal's relaxation began in space group C2/m with 12 atoms in the primitive cell, and didn't keep that symmetry."]}}